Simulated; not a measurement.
{"formula": "Sc2SnS4", "space_group": "Cmcm", "property": "band gap", "method": {"name": "HSE06, without phonons or spin–orbit coupling, but for the values that name the coupling", "program": "dft", "known_error": "In our tests on 150 semiconductors to which it gave 1 to 4 eV, HSE06 missed the measured gap by 0.3 eV on average, and was up to about 1 eV too narrow in ionic ones."}, "notes": ["The change that spin–orbit coupling makes to the gap is from HSE06 made self-consistent with it.", "Coordinates of k are in the reciprocal axes of the conventional cell."], "structure": {"cell": {"a": 3.758, "b": 12.43, "c": 12.878}, "sites": [["Sc", "8f", 0, 0.361, 0.0625], ["Sn", "4c", 0, 0.0921, 0.25], ["S", "4a", 0, 0, 0], ["S", "4c", 0, 0.4396, 0.25], ["S", "8f", 0, 0.2665, 0.6121]], "relaxed_in": "r²SCAN", "starting_structure": "a calculated one from the Alexandria database"}, "values": {"band_gap_eV": 1.22, "gap_type": "indirect", "valence_top_at": "Γ", "conduction_bottom_at": "zone-boundary point k = (0, 1, 0)", "least_direct_gap_eV": 1.82, "least_direct_gap_at": "Γ", "band_gap_with_spin_orbit_eV": 1.21, "least_direct_gap_with_spin_orbit_eV": 1.81}, "ground_state": {"method": "r²SCAN", "program": "dft", "energy_above_hull_meV_per_atom": 39, "band_gap_eV": 0.74, "band_gap_with_spin_orbit_eV": 0.74, "magnetic_order": "none"}, "run_times": {"this_property": ["HSE06 single point with band energies (14 atoms, 96 k-points, bands at 2 k-points): 31 s on 32 vCPUs (AMD EPYC).", "HSE06 single point (14 atoms, 12 k-points): 9 s on 16 vCPUs (AMD EPYC).", "HSE06+SOC single point (14 atoms, 12 k-points): 51 s on 16 vCPUs (AMD EPYC).", "Together these used 33 vCPU-minutes."]}}